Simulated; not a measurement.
{"formula": "Mn2SiO4", "space_group": "Pnma", "property": "sound speeds, the Debye temperature, and rough estimates of the thermal conductivity", "method": {"name": "Christoffel's equation for sound, starting from the crystal as relaxed in r²SCAN+D4", "program": "dft", "run_in": "r²SCAN+D4", "by_quantity": ["Debye temperature, longitudinal speed of sound, transverse speed of sound: r²SCAN+D4, from the elastic constants"], "in_general": "The elastic constants, from strained cells in the ground state's own method, give the speeds and the Debye temperature. Cahill's model gives the conductivity of a glass, and Slack's formula a rough one for the crystal, with no scattering calculated and the anharmonicity guessed from Poisson's ratio. In our test on 51 measured crystals, with r²SCAN's elastic constants, Slack's was typically off by a factor of 2.6, either way. The ground state's own program gives the stresses. Our own scripts fit the elastic constants to them, and apply the published formulas."}, "values": {"longitudinal_sound_speed_of_a_polycrystal_in_km/s": 6.93, "shear_sound_speed_of_a_polycrystal_in_km/s": 3.51, "Debye_mean_of_the_sound_speeds_in_km/s": 3.91, "highest_sound_speed_in_any_direction_in_km/s": 7.84, "lowest_sound_speed_in_any_direction_in_km/s": 3.14, "acoustic_impedance_of_a_polycrystal_in_MRayl": 29.1, "Debye_temperature_from_the_elastic_constants_in_K": 517, "least_lattice_thermal_conductivity_at_300_K_by_Cahill's_model_in_W/(m_K)": 1.24, "lattice_thermal_conductivity_at_300_K_by_Slack's_formula_in_W/(m_K)": 2.6}, "structure": {"cell": {"a": 10.481, "b": 6.235, "c": 4.882}, "sites": [["Mn", "4a", 0, 0, 0], ["Mn", "4c", 0.2182, 0.25, 0.4837], ["Si", "4c", 0.4029, 0.25, 0.9266], ["O", "4c", 0.0477, 0.25, 0.7113], ["O", "4c", 0.4063, 0.25, 0.258], ["O", "8d", 0.1648, 0.5403, 0.2857]], "relaxed_in": "r²SCAN+D4", "starting_structure": "a measured one from the Crystallography Open Database"}, "notes_on_the_results": {"notes": ["Sound, from the elastic constants by the DFT code's r²SCAN+D4: in a polycrystal 6.93 km/s lengthwise and 3.51 in shear, from a bulk modulus of 133 GPa, a shear modulus of 51.7 GPa and a density of 4.20 g/cm³. Its acoustic impedance is 29.1 MRayl.", "The three waves' speeds in km/s are 6.26, 3.58 and 3.14 along a; 7.21, 3.47 and 3.14 along b; 7.84, 3.58 and 3.47 along c. Over all directions they range from 3.14 to 7.84.", "Debye temperature: 517 K, from a mean speed of 3.91 km/s, which is over the single crystal's directions and weights the slowest waves most.", "Cahill's model gives 1.24 W/(m K) at 300 K for the conductivity that its lattice would have as a glass, which is roughly the least that it could have.", "Slack's formula gives 2.6 W/(m K) at 300 K, for 28 atoms in the primitive cell and a Grüneisen parameter of 1.96, which is only guessed from Poisson's ratio, 0.33. No scattering of phonons was calculated.", "A scan of these strained cells with the program dftd4 found no sharp step in D4."]}, "run_times": {"this_calculation": ["r²SCAN+D4 relaxation in a fixed cell for the elastic constants, 7 runs (28 atoms, 60 k-points, spin-polarised): from 41 s (3 steps) to 2.5 min (5 steps) on 16 vCPUs (AMD EPYC), summing to 10 min.", "dftd4, D4 dispersion coefficients under strain (28 atoms): 1 s on 4 vCPUs (AMD EPYC).", "Together these used 2.7 vCPU-hours."]}}